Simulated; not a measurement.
{"formula": "Ag2Se", "space_group": "Pnma", "property": "core-level binding energy in X-ray photoemission", "of": {"line": "Ag 3d5/2"}, "method": {"name": "HSE06 without the valence electrons' spin–orbit coupling, with a core electron taken out of one atom in a supercell of 48 atoms, and the valence electrons relaxed (ΔSCF)", "program": "dft", "known_error": "In our tests without moments, this calculation in HSE06 put 15 measured lines of elements past Ti too low by 0.4 to 2.8 eV, so only differences between one element's crystals should be set against measurements."}, "notes": ["Counted from the valence band's top, an energy tells as much of that top as of the atom's charge, and a spectrum that is counted from the Fermi level would lie higher.", "The energies are the calculation's own, with no measured line to set their scale. In the supercell, the DFT code's search for a lower state of the electrons was off. Satellites, vibrations and surfaces are left out.", "The remaining notes are on the crystal's structure and ground state.", "r²SCAN puts Cu's and Ag's filled d levels too high, so such a compound's gap is typically 0.6 to 1.1 eV too narrow, and can close."], "caution": "Some of these results are doubtful; see the notes after them.", "structure": {"cell": {"a": 7.163, "b": 4.887, "c": 6.993}, "sites": [["Ag", "4c", 0.0763, 0.25, 0.2012], ["Ag", "4c", 0.3899, 0.25, 0.9292], ["Se", "4c", 0.2823, 0.25, 0.5307]], "relaxed_in": "r²SCAN", "starting_structure": "a calculated one from the Open Quantum Materials Database"}, "values": {"binding_energy_from_the_valence_band_top_eV": null, "range_over_the_sites_eV": 0.11, "counted_from": "the valence band's top"}, "ground_state": {"method": "r²SCAN", "program": "dft", "energy_above_hull_meV_per_atom": 9, "magnetic_order": "none"}, "notes_on_the_results": {"notes": ["The hole leaves the supercell charged, and the permittivity with which that is corrected for couldn't be calculated. So the energies are too low, by up to about 1.5 eV in a supercell of the usual size, and aren't counted as this crystal's values. The range over the sites needs no such correction.", "These are the figures that aren't counted. Ag1 365.60 eV and Ag2 365.72 eV. Their mean over the atoms is 365.66 eV. The same calculation in plain r²SCAN gives a mean of 368.19 eV. Part of that difference is the core's own, and alike in all of the element's crystals.", "The remaining notes are on the crystal's structure and ground state.", "The crystal lies 9 meV per atom above another structure of this formula, a measured one (COD 2230972) in space group P2_12_12_1."]}, "run_times": {"this_property": ["HSE06 single point (12 atoms, 32 k-points): 25 s on 16 vCPUs (AMD EPYC).", "HSE06 ΔSCF core-level binding energy from a ground state and a spin-polarised core-hole run, 2 runs (48 atoms, 2×2×2 k-mesh): 53 to 55 min each on 32 vCPUs (AMD EPYC).", "r²SCAN single point (12 atoms, 32 k-points): 10 s on 4 vCPUs (AMD EPYC).", "r²SCAN ΔSCF core-level binding energy from a ground state and a spin-polarised core-hole run, 2 runs (48 atoms, 2×2×2 k-mesh): 1.8 min each on 16 vCPUs (AMD EPYC).", "Together these used 58 vCPU-hours."]}}